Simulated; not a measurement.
{"formula": "BaCa2Ge4", "space_group": "Immm", "property": "relaxed structure and formation energy", "method": {"name": "r²SCAN", "program": "dft", "known_error": "On alloys and other crystals with few anions or none in our tests, it missed measured formation enthalpies by 0.05 eV per atom and volumes by 1.5% on average. Its competing phases and elements may have used any of our builds. Put on one zero, their energies agreed within 0.13 meV per atom in nine of ten, but about one magnetic run in fifty ended in another state."}, "notes": ["A learned potential took the relaxation's first steps, and DFT finished it. No distortion of lower symmetry was looked for, except any that an order of spins or orbitals brings, so the crystal may be unstable against one.", "The hull is built from a list of measured and predicted phases of these elements, in the same method. Most of those were relaxed by a learned potential and then loosely by DFT, which in a few left the potential's cell as it was.", "The states at the Fermi level are averaged over about 0.1 eV.", "A label such as Ge1 counts that element's sites, in the structure's order.", "The formation energy is relative to bcc Ba, fcc Ca and diamond Ge.", "Our list of phases has no other structure of this formula, so none was compared."], "structure": {"cell": {"a": 4.118, "b": 4.748, "c": 18.721}, "sites": [["Ba", "2a", 0, 0, 0], ["Ca", "4j", 0.5, 0, 0.1828], ["Ge", "4i", 0, 0, 0.4253], ["Ge", "4j", 0.5, 0, 0.3451]], "relaxed_in": "r²SCAN", "before_relaxation": {"source": "a calculated one from the Alexandria database", "space_group": "Immm", "cell": {"a": 4.183, "b": 4.748, "c": 18.82}, "sites": [["Ba", "2a", 0, 0, 0], ["Ca", "4j", 0.5, 0, 0.1831], ["Ge", "4i", 0, 0, 0.426], ["Ge", "4j", 0.5, 0, 0.3454]]}}, "values": {"formation_energy_eV_per_atom": -0.662, "energy_above_hull_meV_per_atom": 41, "cohesive_energy_eV_per_atom": 3.76, "band_gap_eV": 0.0, "states_at_fermi_level_per_eV_per_atom": 0.38, "unenhanced_sommerfeld_coefficient_mJ_per_K2_per_mol_of_atoms": 0.9, "density_g_per_cm3": 4.61, "volume_Å3_per_atom": 26.14, "magnetic_order": "none", "dimensions_of_bonding": 3, "is_polar": false, "nearest_neighbours_Å": {"Ge–Ge": 2.55, "Ca–Ge": 3.04, "Ba–Ge": 3.44}, "neighbours": {"Ba": "12 Ge (8 at 3.44 and 4 at 3.75 Å), 4 Ca at 3.99 Å and 2 Ba at 4.12 Å", "Ca": "7 Ge (1 at 3.04, 2 at 3.12 and 4 at 3.19 Å) and 2 Ba at 3.99 Å", "Ge1": "3 Ge (2 at 2.55 and 1 at 2.80 Å), 2 Ca at 3.12 Å and 4 Ba at 3.44 Å", "Ge2": "2 Ge at 2.55 Å (108° apart), 5 Ca (1 at 3.04 and 4 at 3.19 Å) and 2 Ba at 3.75 Å"}, "lowest_mixture_of_other_formulas": [{"formula": "CaGe", "space_group": "Cmcm", "share_of_atoms": 0.571, "formation_energy_eV_per_atom": -0.757, "structure_is_from": "the Materials Project"}, {"formula": "BaGe2", "space_group": "Pnma", "share_of_atoms": 0.429, "formation_energy_eV_per_atom": -0.631, "structure_is_from": "the Materials Project"}], "energy_above_that_mixture_meV_per_atom": 41}, "notes_on_the_results": {"notes": ["The relaxed crystal is itself among the listed phases, one from Alexandria.", "No moments survive from a start with parallel spins."]}, "run_times": {"relaxation_and_ground_state": ["The learned potential PET-MAD, first guess at the structure, which DFT may not use (7 atoms): 10 s on 4 vCPUs (Intel Xeon).", "r²SCAN single point, 4 runs (7 atoms): from 9 s (512 k-points) to 14 s (240 k-points, spin-polarised, light settings) on 4 vCPUs (AMD EPYC), summing to 44 s.", "r²SCAN relaxation, 2 runs (7 atoms, 6 steps): 11 s (200 k-points) and 13 s (512 k-points) on 16 vCPUs (AMD EPYC).", "r²SCAN single point with band energies (7 atoms, 336 k-points, bands at 239 k-points): 12 s on 16 vCPUs (AMD EPYC).", "Together these used 13 vCPU-minutes."]}}